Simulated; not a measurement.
{"formula": "Y3FeNi8", "space_group": "R-3m", "property": "magnetic ground state among collinear orders", "method": {"name": "r²SCAN", "program": "dft", "known_error": "On metals of V to Ni other than oxides and halides in our tests, it told rightly whether a magnet has a net moment or is an antiferromagnet in 82 of 96, made strong magnets' net moments 14% too large on average, and gave moments to 13 of 22 that have no magnetic order. Its competing phases and elements may have used any of our builds. Put on one zero, their energies agreed within 0.13 meV per atom in nine of ten, but about one magnetic run in fifty ended in another state."}, "notes": ["The moments are spins alone, and a site's is that within a sphere whose radius is about 0.4 of its atom's shortest bond.", "A label such as Y1 counts that element's sites, in the structure's order.", "Moments that are too large can reverse the polarisation's sign, as they do in iron.", "r²SCAN puts the magnetic metals Cr, Fe and Co too low in energy beside many of their compounds, so one that has been made can seem unstable, most of all where that element is among its competing phases.", "In our tests r²SCAN made most magnetic metals' net moments too large, a few by over half. A weak moment can be several times too large, and even a large one may not be real."], "caution": "Some of these results are doubtful; see the notes after them.", "structure": {"cell": {"a": 5.007, "c": 23.82}, "sites": [["Y", "3a", 0, 0, 0], ["Y", "6c", 0, 0, 0.1382], ["Fe", "3b", 0, 0, 0.5], ["Ni", "6c", 0, 0, 0.3338], ["Ni", "18h", 0.1649, 0.8351, 0.2504]], "relaxed_in": "r²SCAN", "starting_structure": "a calculated one from the Open Quantum Materials Database"}, "values": {"magnetic_order": "ferromagnetic", "kind_of_order_is_decided_in_this_method": true, "net_moment_μB_per_formula_unit": 4.27, "magnetisation_T": 0.29, "site_moments_μB": {"Y1": -0.08, "Y2": -0.13, "Fe": 2.82, "Ni1": 0.28, "Ni2": 0.36}, "spin_polarisation_at_fermi_level_percent": -62, "list_of_orders": [{"order": "parallel spins", "energy_meV_per_magnetic_atom": 0}, {"order": "spins opposed in none of the Fe–Fe pairs at 5.01 Å and half at 8.45 Å", "energy_meV_per_magnetic_atom": 35}, {"order": "spins opposed in none of the Fe–Fe pairs at 5.01 Å and all at 8.45 Å", "energy_meV_per_magnetic_atom": 68}, {"order": "spins opposed in 2/3 of the Fe–Fe pairs at 5.01 Å and 2/3 at 8.45 Å", "energy_meV_per_magnetic_atom": 86}]}, "ground_state": {"method": "r²SCAN", "program": "dft", "energy_above_hull_meV_per_atom": 48}, "notes_on_the_results": {"notes": ["By their coarse meshes of k-points, the list's energies can be several meV off.", "The polarisation is averaged over about 0.1 eV, and is negative since it favours the minority spin.", "This is the lowest state found from seven collinear starts. The list's distances and energies, per Fe, are from rougher runs with fewer k-points, on the structure relaxed from parallel spins. With the two compared states relaxed and with the full k-points, the best other state of short period (spins opposed in none of the pairs at 5.01 Å and all at 8.45 Å) lies 64 meV per Fe higher. An order that turns over less often, as with two layers up and two down, or unevenly, as with one spin in four, lies closer to parallel spins, at +30 meV per Fe with the full k-points, but isn't counted as the best other state. The list leaves out further states, from +87 up."]}}